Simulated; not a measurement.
{"material": "amorphous SiO₂/largely crystalline HfO₂ with an oxide layer of Ti", "family": "dipole layers between amorphous silica and largely crystalline hafnia", "design": {"dopant": "Ti", "codopant": null, "share": 50}, "added_cations_1e14_per_cm2": {"Ti": 7.26}, "method": "Learned potentials made this structure. NEP89 quenched the two films, and PET-MAD relaxed them, and then, with every mass set to 25 u, melted the middle of the stack at 5000 K, held it at 3200 K for 4.5 ps, cooled it to 1400 K in 9 ps and then to 100 K, and relaxed it. r²SCAN at 500 eV (PAW, Γ point, dipole correction) then relaxed it for up to 12 steps, towards 0.12 eV/Å. Atoms tagged 0 stayed where the potentials put them, and those tagged 2 moved as one body. The undoped stacks' and crystalline oxides' values were calculated beforehand in the DFT code, with the same PAW files. A threshold shift is the vacuum step of a blank, which is the same stack with a layer of HfO₂, less this stack's.", "check_against_measurements": "This method missed its check: for six elements, differences between mean shifts were 0.32 V off, where 0.25 was allowed and predicting no change gives 0.44. That supports a large change's direction, and not its size. The other quantities are unchecked. Measured with Ti alone, in other stacks: about +0.25 V for 1 nm of its oxide (Maeng et al., Applied Physics Letters 96, 082905, 2010).", "limits": "There is no silicon channel, gate metal or fixed charge, and the layer was put at the interface by hand. The potentials have no explicit long-range electrostatics. PET-MAD's energies favour large dipoles more than r²SCAN's do, so it probably exaggerates differences between layers. The slab's free faces can set its gap. The melt's height is fixed by an assumed volume for each oxide, which the added thickness mostly repeats.", "note": "This is one small glass. Its step scatters from glass to glass by 0.6 to 1.2 V, depending on the layer, so only the mean of many is a prediction. A state's shares are as the DFT code divides it among the atoms, and another division would give other shares.", "zero_of_the_shifts": "The blank only adds HfO₂ to HfO₂, which should shift nothing, yet its vacuum step lies 0.26 ± 0.05 V from that of the stack with no layer, for an unknown cause. So the zero of these shifts is unsure by about that much, and those from the blank were mostly more negative than the measured ones. This layer's mean shift is negative from the blank and positive from the stack with no layer, so the calculation doesn't show which way it moves a threshold.", "threshold_shift_of_all_cells_V": {"mean": -0.029, "standard_error": 0.062, "cells": 127, "mean_from_the_stack_with_no_layer": 0.234}, "r2SCAN": {"vacuum_step_hafnia_less_silica_eV": -1.548, "slab_gap_eV": 3.466, "highest_filled_state_shares": {"O": 0.94, "Si": 0.01, "Hf": 0.03, "Ti": 0.01}, "lowest_empty_state_shares": {"O": 0.18, "Si": 0.0, "Hf": 0.01, "Ti": 0.8}, "threshold_shift_V": -0.129, "largest_force_left_eV_per_angstrom": 0.118, "dopants": {"Ti": {"effective_coordination_number": 4.21, "oxygen_bond_angstrom": 1.853, "share_of_its_oxygens_on_Si": 0.46, "share_of_its_oxygens_on_Hf": 0.32}}, "Si_O_Si_bridges": 41, "oxygens_on_one_Si": 14, "O_O_bonds": 0}, "structure_from_the_learned_potentials": {"cell_angstrom": [10.5, 10.5, 29.0], "elements": "O O O O Si O O Si Si Si O O Si O O O O Si Si O O O O O Si Si O Si O O O O O Si Si Si O Si Si Si Si O O O O O O Si O O O O O O O O O O Si Si Si O O Si O O Si O O O Si O O O Hf O O Hf O O O Hf O O Hf O Hf Hf O O O O Hf Hf Hf O O O Hf Hf O O O O O O O Hf Hf Hf Hf O O Hf Hf O O O O Hf O O Hf Hf O Hf O Hf O O O Hf O O O O O O Hf O O O O O Ti O O O O Ti O Ti O O O Ti O O Ti Ti O Ti O Ti O O O O", "tags": "010010111110011101101110100110101000000001110010011010100001000001101110212112121222212221121112211222222211111112221111121121121212121222221211111111111111111111111111", "positions_angstrom": [[6.782, 2.084, 7.467], [6.236, 9.983, 16.538], [2.41, 1.189, 8.265], [6.141, 0.869, 5.228], [2.67, 0.17, 15.494], [6.708, 7.78, 6.496], [5.044, 7.433, 12.058], [0.024, 0.95, 11.397], [10.061, 5.22, 9.736], [4.421, 8.785, 12.72], [5.975, 4.923, 11.718], [4.824, 8.987, 5.348], [7.979, 6.825, 6.914], [3.53, 4.43, 12.531], [4.839, 6.177, 9.722], [9.989, 6.825, 10.273], [10.348, 5.186, 8.149], [2.454, 0.404, 9.661], [8.431, 6.83, 9.716], [9.706, 1.882, 7.87], [1.405, 1.126, 10.61], [2.837, 8.781, 12.312], [8.4, 5.165, 9.727], [5.014, 4.557, 7.664], [5.193, 0.848, 11.149], [10.426, 5.354, 6.534], [1.465, 5.712, 6.082], [0.108, 3.827, 12.309], [2.145, 9.356, 9.295], [2.702, 5.34, 8.36], [0.4, 4.269, 10.722], [10.083, 3.88, 5.977], [10.495, 2.203, 12.404], [9.359, 0.531, 8.704], [7.016, 2.098, 5.854], [4.957, 0.007, 5.956], [5.346, 5.989, 5.406], [6.513, 0.741, 8.324], [1.21, 9.049, 7.988], [5.143, 7.518, 6.016], [9.977, 2.309, 6.323], [7.132, 7.238, 10.581], [7.836, 0.958, 15.128], [1.69, 10.165, 14.327], [9.336, 6.486, 6.038], [7.905, 10.429, 8.343], [3.828, 0.583, 10.392], [2.366, 6.455, 7.233], [0.948, 1.643, 5.988], [5.295, 10.089, 12.177], [6.236, 0.989, 9.91], [7.331, 5.355, 7.103], [0.002, 10.018, 12.13], [8.602, 1.874, 5.514], [4.144, 3.718, 10.069], [1.222, 7.476, 7.778], [6.362, 3.542, 5.454], [3.753, 7.246, 6.879], [2.174, 0.802, 6.668], [5.753, 6.491, 11.008], [5.979, 4.816, 6.384], [10.334, 9.829, 8.263], [5.356, 10.391, 7.553], [4.13, 4.898, 8.981], [1.809, 9.721, 6.64], [2.956, 6.399, 15.105], [4.643, 3.777, 11.625], [3.577, 0.885, 5.848], [9.356, 0.932, 10.27], [3.149, 9.459, 16.46], [7.696, 9.968, 15.846], [8.545, 7.534, 8.234], [7.588, 5.628, 21.946], [0.625, 6.926, 18.158], [2.336, 6.747, 22.243], [2.352, 6.909, 20.115], [5.881, 4.415, 19.764], [9.338, 1.496, 22.244], [9.407, 9.464, 20.018], [7.586, 8.154, 21.754], [9.347, 4.346, 19.616], [4.086, 4.163, 23.343], [4.078, 2.907, 21.76], [5.837, 8.12, 23.706], [2.336, 1.498, 22.244], [7.535, 4.563, 17.81], [5.838, 6.746, 22.238], [4.086, 9.412, 23.34], [2.339, 5.313, 23.772], [9.343, 6.291, 16.104], [3.877, 1.969, 17.966], [0.583, 8.153, 21.756], [7.707, 8.32, 19.7], [2.395, 0.415, 18.505], [4.15, 3.25, 19.585], [5.84, 5.312, 23.766], [0.584, 2.904, 21.761], [7.177, 10.106, 19.1], [5.851, 0.757, 18.037], [5.838, 1.496, 22.242], [9.337, 2.868, 23.714], [2.334, 8.12, 23.712], [5.836, 0.06, 23.769], [2.338, 0.062, 23.77], [4.086, 0.381, 21.95], [7.586, 2.904, 21.758], [5.907, 2.374, 16.569], [9.314, 5.854, 18.082], [7.592, 3.222, 19.544], [0.533, 3.219, 19.716], [3.943, 8.314, 19.646], [8.016, 8.764, 14.831], [7.288, 3.692, 14.58], [0.586, 9.409, 23.341], [7.587, 9.408, 23.339], [9.338, 0.059, 23.771], [7.8, 6.348, 13.624], [2.328, 1.731, 20.082], [8.864, 9.909, 16.953], [9.33, 0.392, 18.588], [9.36, 6.968, 20.051], [7.587, 0.379, 21.952], [2.314, 5.728, 18.393], [5.953, 5.83, 18.103], [9.336, 8.117, 23.709], [0.593, 8.35, 19.632], [9.057, 4.285, 12.488], [7.588, 4.162, 23.339], [5.83, 1.882, 19.934], [9.336, 5.311, 23.768], [2.304, 9.447, 19.998], [0.587, 4.16, 23.345], [3.607, 7.3, 17.938], [5.836, 2.871, 23.71], [5.78, 7.252, 19.904], [0.587, 0.377, 21.951], [0.589, 5.626, 21.952], [2.336, 2.871, 23.716], [9.339, 6.745, 22.239], [4.078, 8.156, 21.756], [2.259, 3.57, 15.719], [4.086, 5.63, 21.951], [9.283, 1.833, 20.18], [4.486, 4.043, 14.832], [7.482, 4.709, 13.146], [2.328, 4.288, 19.847], [1.093, 4.465, 13.396], [4.555, 8.609, 14.316], [0.739, 4.372, 17.805], [0.76, 2.827, 16.594], [1.765, 1.108, 16.495], [2.795, 4.754, 14.271], [0.116, 7.718, 13.814], [5.223, 2.294, 11.947], [7.667, 7.096, 18.124], [4.073, 7.707, 15.854], [4.101, 4.677, 17.975], [0.397, 1.885, 18.248], [4.148, 2.752, 15.978], [9.033, 7.277, 14.66], [4.366, 10.066, 18.79], [1.161, 9.006, 13.084], [9.646, 2.909, 15.939], [7.743, 2.545, 15.929], [3.834, 1.214, 15.016], [7.863, 1.88, 17.968], [0.639, 9.876, 18.283], [5.501, 6.746, 16.356]]}, "structure_after_r2SCAN": {"cell_angstrom": [10.5, 10.5, 29.0], "elements": "O O O O Si O O Si Si Si O O Si O O O O Si Si O O O O O Si Si O Si O O O O O Si Si Si O Si Si Si Si O O O O O O Si O O O O O O O O O O Si Si Si O O Si O O Si O O O Si O O O Hf O O Hf O O O Hf O O Hf O Hf Hf O O O O Hf Hf Hf O O O Hf Hf O O O O O O O Hf Hf Hf Hf O O Hf Hf O O O O Hf O O Hf Hf O Hf O Hf O O O Hf O O O O O O Hf O O O O O Ti O O O O Ti O Ti O O O Ti O O Ti Ti O Ti O Ti O O O O", "tags": "010010111110011101101110100110101000000001110010011010100001000001101110212112121222212221121112211222222211111112221111121121121212121222221211111111111111111111111111", "positions_angstrom": [[6.782, 2.084, 7.467], [6.164, 10.125, 16.432], [2.41, 1.189, 8.265], [6.141, 0.869, 5.228], [2.564, 0.258, 15.425], [6.708, 7.78, 6.496], [5.005, 7.477, 12.035], [-0.018, 0.956, 11.385], [10.023, 5.21, 9.726], [4.376, 8.834, 12.682], [5.931, 4.974, 11.719], [4.824, 8.987, 5.348], [7.979, 6.825, 6.914], [3.484, 4.465, 12.495], [4.815, 6.196, 9.71], [9.952, 6.804, 10.283], [10.348, 5.186, 8.149], [2.441, 0.414, 9.666], [8.403, 6.824, 9.707], [9.706, 1.882, 7.87], [1.362, 1.116, 10.598], [2.8, 8.835, 12.253], [8.362, 5.16, 9.697], [5.014, 4.557, 7.664], [5.177, 0.89, 11.147], [10.426, 5.354, 6.534], [1.465, 5.712, 6.082], [0.032, 3.82, 12.292], [2.15, 9.362, 9.294], [2.702, 5.34, 8.36], [0.333, 4.237, 10.71], [10.083, 3.88, 5.977], [10.457, 2.198, 12.41], [9.359, 0.531, 8.704], [7.016, 2.098, 5.854], [4.957, 0.007, 5.956], [5.346, 5.989, 5.406], [6.513, 0.741, 8.324], [1.21, 9.049, 7.988], [5.143, 7.518, 6.016], [9.977, 2.309, 6.323], [7.105, 7.253, 10.562], [7.694, 1.163, 15.011], [1.602, 10.249, 14.248], [9.336, 6.486, 6.038], [7.905, 10.429, 8.343], [3.795, 0.657, 10.414], [2.366, 6.455, 7.233], [0.948, 1.643, 5.988], [5.27, 10.123, 12.164], [6.212, 1.002, 9.902], [7.331, 5.355, 7.103], [-0.068, 10.01, 12.09], [8.602, 1.874, 5.514], [4.148, 3.721, 10.064], [1.222, 7.476, 7.778], [6.362, 3.542, 5.454], [3.753, 7.246, 6.879], [2.174, 0.802, 6.668], [5.718, 6.528, 10.996], [5.979, 4.816, 6.384], [10.334, 9.829, 8.263], [5.356, 10.391, 7.553], [4.13, 4.898, 8.981], [1.809, 9.721, 6.64], [2.849, 6.477, 15.065], [4.622, 3.808, 11.623], [3.577, 0.885, 5.848], [9.32, 0.959, 10.259], [3.04, 9.561, 16.404], [7.611, 10.155, 15.704], [8.545, 7.534, 8.234], [7.46, 5.756, 21.866], [0.499, 7.032, 18.086], [2.208, 6.875, 22.163], [2.237, 7.025, 20.03], [5.764, 4.53, 19.694], [9.21, 1.623, 22.164], [9.284, 9.565, 19.921], [7.458, 8.282, 21.674], [9.228, 4.464, 19.526], [3.958, 4.291, 23.263], [3.95, 3.035, 21.68], [5.708, 8.248, 23.626], [2.208, 1.626, 22.164], [7.41, 4.668, 17.722], [5.71, 6.874, 22.158], [3.957, 9.54, 23.261], [2.211, 5.441, 23.693], [9.207, 6.433, 16.026], [3.751, 2.074, 17.898], [0.455, 8.281, 21.677], [7.583, 8.431, 19.624], [2.288, 0.515, 18.431], [4.029, 3.366, 19.511], [5.711, 5.439, 23.686], [0.456, 3.032, 21.682], [7.097, 10.223, 18.987], [5.743, 0.85, 17.955], [5.709, 1.624, 22.163], [9.209, 2.996, 23.634], [2.206, 8.248, 23.632], [5.708, 0.188, 23.689], [2.209, 0.19, 23.69], [3.958, 0.509, 21.871], [7.458, 3.032, 21.679], [5.779, 2.471, 16.515], [9.185, 5.976, 18.005], [7.474, 3.34, 19.472], [0.41, 3.331, 19.633], [3.826, 8.417, 19.568], [7.954, 8.947, 14.69], [7.161, 3.951, 14.649], [0.458, 9.537, 23.261], [7.459, 9.536, 23.26], [9.209, 0.186, 23.691], [7.793, 6.496, 13.481], [2.195, 1.847, 20.001], [8.797, 10.132, 16.796], [9.214, 0.504, 18.501], [9.227, 7.083, 19.97], [7.459, 0.507, 21.872], [2.192, 5.83, 18.312], [5.835, 5.94, 18.035], [9.208, 8.245, 23.629], [0.474, 8.462, 19.553], [8.981, 4.265, 12.498], [7.46, 4.29, 23.259], [5.713, 1.996, 19.848], [9.207, 5.439, 23.688], [2.193, 9.557, 19.912], [0.459, 4.288, 23.266], [3.504, 7.397, 17.861], [5.707, 2.999, 23.631], [5.661, 7.368, 19.835], [0.459, 0.505, 21.871], [0.46, 5.754, 21.872], [2.207, 2.999, 23.636], [9.21, 6.873, 22.159], [3.95, 8.284, 21.677], [2.156, 3.668, 15.658], [3.958, 5.758, 21.872], [9.16, 1.954, 20.095], [4.383, 4.135, 14.812], [7.434, 4.824, 13.143], [2.202, 4.406, 19.772], [1.017, 4.502, 13.354], [4.469, 8.676, 14.281], [0.627, 4.478, 17.724], [0.642, 2.935, 16.518], [1.659, 1.203, 16.418], [2.709, 4.827, 14.217], [0.096, 7.756, 13.795], [5.221, 2.334, 11.954], [7.541, 7.206, 18.047], [3.958, 7.781, 15.811], [3.979, 4.782, 17.918], [0.27, 2.002, 18.161], [4.027, 2.819, 15.924], [8.96, 7.43, 14.581], [4.271, 10.165, 18.725], [1.122, 9.038, 13.032], [9.535, 3.045, 15.866], [7.618, 2.701, 15.912], [3.732, 1.293, 14.941], [7.75, 2.018, 17.886], [0.526, 9.99, 18.218], [5.392, 6.822, 16.28]]}, "run_times": ["melt and quench of 2 cells with the learned potential PET-MAD, 64 runs (168 atoms): 2,288 to 5,323 s each on 4 vCPUs (AMD EPYC, Intel Xeon).", "r²SCAN relaxation, 128 runs (168 atoms): 71 to 881 s each on 16 vCPUs (AMD EPYC, Intel Xeon).", "HSE06 single point, 4 runs (168 atoms): 429 to 846 s each on 16 vCPUs (AMD EPYC, Intel Xeon)."]}